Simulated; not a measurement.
{"formula": "YPd14Sb", "space_group": "P4/mmm", "property": "relaxed structure and formation energy", "method": {"name": "r²SCAN", "program": "dft", "known_error": "On alloys and other crystals with few anions or none in our tests, it missed measured formation enthalpies by 0.05 eV per atom and volumes by 1.5% on average. Its competing phases and elements may have used any of our builds. Put on one zero, their energies agreed within 0.13 meV per atom in nine of ten, but about one magnetic run in fifty ended in another state."}, "notes": ["A learned potential took the relaxation's first steps, and DFT finished it. No distortion of lower symmetry was looked for, except any that an order of spins or orbitals brings, so the crystal may be unstable against one.", "The values with spin–orbit coupling rest on a further run, with no atom moved. All the others leave it out.", "The hull is built from a list of measured and predicted phases of these elements, in the same method. Most of those were relaxed by a learned potential and then loosely by DFT, which in a few left the potential's cell as it was.", "In our tests the cohesive energies of 22 transition metals missed by 0.4 eV per atom on average, and a compound carries its elements' errors in proportion.", "The states at the Fermi level are averaged over about 0.1 eV.", "A label such as Pd1 counts that element's sites, in the structure's order.", "The formation energy is relative to hcp Y (ferromagnetic in r²SCAN, unlike the real metal; the moments lower that metal by about 40 meV per Y atom), fcc Pd (ferromagnetic in r²SCAN, unlike the real metal; the moments lower that metal by about 10 meV per Pd atom) and rhombohedral Sb.", "Our list of phases has no other structure of this formula, so none was compared."], "structure": {"cell": {"a": 5.651, "c": 7.898}, "sites": [["Y", "1a", 0, 0, 0], ["Pd", "1b", 0, 0, 0.5], ["Pd", "1d", 0.5, 0.5, 0.5], ["Pd", "2e", 0, 0.5, 0.5], ["Pd", "2f", 0, 0.5, 0], ["Pd", "8r", 0.2524, 0.2524, 0.2547], ["Sb", "1c", 0.5, 0.5, 0]], "relaxed_in": "r²SCAN", "before_relaxation": {"source": "a calculated one from the Alexandria database", "space_group": "P4/mmm", "cell": {"a": 5.735, "c": 7.9}, "sites": [["Y", "1a", 0, 0, 0], ["Pd", "1b", 0, 0, 0.5], ["Pd", "1d", 0.5, 0.5, 0.5], ["Pd", "2e", 0, 0.5, 0.5], ["Pd", "2f", 0, 0.5, 0], ["Pd", "8r", 0.2528, 0.2528, 0.2546], ["Sb", "1c", 0.5, 0.5, 0]]}}, "values": {"formation_energy_eV_per_atom": -0.318, "energy_above_hull_meV_per_atom": 27, "cohesive_energy_eV_per_atom": 4.32, "band_gap_eV": 0.0, "states_at_fermi_level_per_eV_per_atom": 0.99, "unenhanced_sommerfeld_coefficient_mJ_per_K2_per_mol_of_atoms": 2.32, "density_g_per_cm3": 11.2, "volume_Å3_per_atom": 15.76, "magnetic_order": "none", "formation_energy_with_spin_orbit_eV_per_atom": -0.315, "band_gap_with_spin_orbit_eV": 0.0, "states_at_fermi_level_with_spin_orbit_per_eV_per_atom": 0.98, "dimensions_of_bonding": 3, "is_polar": false, "nearest_neighbours_Å": {"Pd–Pd": 2.77, "Pd–Sb": 2.82, "Y–Pd": 2.83}, "neighbours": {"Y": "12 Pd (4 at 2.83 and 8 at 2.85 Å) [cuboctahedron]", "Pd1, Pd2 and Pd3": "12 Pd at 2.77 to 2.83 Å [cuboctahedron]", "Pd4": "2 Y at 2.83 Å, 2 Sb at 2.83 Å and 8 Pd at 2.84 Å [cuboctahedron]", "Pd5": "10 Pd at 2.77 to 2.85 Å, 1 Sb at 2.82 Å and 1 Y at 2.85 Å [cuboctahedron]", "Sb": "12 Pd (8 at 2.82 and 4 at 2.83 Å) [cuboctahedron]"}, "shortest_distances_of_other_pairs_Å": {"Y–Sb": 4.0}, "lowest_mixture_of_other_formulas": [{"formula": "YPd7", "space_group": "Fm-3m", "share_of_atoms": 0.5, "formation_energy_eV_per_atom": -0.448, "structure_is_by_analogy": true}, {"formula": "Pd13Sb2", "space_group": "P-1", "share_of_atoms": 0.469, "formation_energy_eV_per_atom": -0.256, "structure_is_by_analogy": true}, {"formula": "Pd", "share_of_atoms": 0.031}], "energy_above_that_mixture_meV_per_atom": 27}, "notes_on_the_results": {"notes": ["No lower state came from starting with parallel or opposed spins."]}, "run_times": {"relaxation_and_ground_state": ["The learned potential PET-MAD, first guess at the structure, which DFT may not use (16 atoms): 17 s on 4 vCPUs (AMD EPYC).", "r²SCAN single point, 17 runs (16 atoms): from 7 s (150 k-points, light settings) to 58 s (150 k-points, spin-polarised, light settings) on 4 vCPUs, summing to 6.2 min.", "r²SCAN single point, 5 runs: from 13 s (16 atoms, 150 k-points, spin-polarised, light settings) to 75 s (32 atoms, 96 k-points, spin-polarised, light settings) on 16 vCPUs (Intel Xeon), summing to 3.1 min.", "r²SCAN relaxation (16 atoms, 150 k-points, 5 steps): 17 s on 16 vCPUs (Intel Xeon).", "r²SCAN single point with band energies (16 atoms, 245 k-points, bands at 108 k-points): 20 s on 16 vCPUs (Intel Xeon).", "r²SCAN single point with density of states (16 atoms, 72 k-points, 576-point k-mesh for the density of states): 17 s on 16 vCPUs (Intel Xeon).", "r²SCAN+SOC single point with density of states (16 atoms, 72 k-points, 576-point k-mesh for the density of states): 43 s on 16 vCPUs (Intel Xeon).", "Together these used 1.7 vCPU-hours."]}}